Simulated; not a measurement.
{"material": "amorphous Ga₀.₅Si₀.₅O₁.₀₇N₀.₄₆ on InSb", "family": "amorphous insulators on silicon, germanium and other cubic channels", "design": {"channel": "InSb", "host": "Si", "guest": "Ga", "share": 0.5, "nitrogen": 0.3}, "what": "one cell of amorphous Ga₀.₅Si₀.₅O₁.₀₇N₀.₄₆", "formula": "Ga25N23O53Si25", "method": "Quenched from the melt with the learned potential PET-MAD, which also gave the vibrations, and relaxed with its cell in r²SCAN (our DFT code). The gap with vibrations is from one snapshot, so its difference from the gap at rest is noisy. A gap is at Γ. It passes over one filled level for every 20 anions, and up to as many empty ones that are spread over fewer than ten atoms. The optical permittivity is from r²SCAN in VASP.", "check_against_measurements": {"summary": "This method failed its check, against internal photoemission from one group on 12 channels and photoemission from seven groups on silicon. Between channels, a change in the insulator's conduction edge over the channel's valence edge was 0.68 eV off (root mean square), where 0.5 was allowed and predicting no change gives 0.70. A change of insulator was 0.69 eV off for electrons, against 0.64, and 0.87 for holes, against 0.92. Without silica, both were about twice as far off as predicting no change. Against internal photoemission, the conduction edges of insulators other than silica lay 0.5 eV too low on silicon, on average, and 0.5 eV too high on germanium. Barriers for holes were 0.7 eV too high on average, and Al₂O₃'s and HfO₂'s on silicon 0.9 to 2.3 eV too high. Nine of the alloy channels weren't compared, SiGe among them. The channel's gap, which the barrier for electrons subtracts, is unchecked, as are the density, the permittivity and the bonds.", "properties": {}}, "caveats": ["By our own rule, a cell is partly crystallised if its cations' strongest Bragg peak is over half a perfect crystal's. Glassy ones have 0.15 to 0.4 of it, and some lie between.", "The hybrid's gaps of these glasses can miss those of real films by about 2 eV either way. Silica's is 9.9 eV against a measured 8.9 (Afanas'ev and Stesmans, 2000)."], "quench_ps": 14.4, "partly_crystallised": false, "density_g_cm3": 3.607, "optical_permittivity_zz": 3.119, "gap_ev": {"r2scan": 2.731, "hse06": 3.748, "dielectric_dependent_pbe0": 5.145, "dielectric_dependent_pbe0_with_vibrations": 5.016}, "cations": {"Ga": {"anions_around": 3.92, "median_bond_angstrom": 1.908}, "Si": {"anions_around": 4.0, "median_bond_angstrom": 1.642}}, "largest_force_left_ev_angstrom": 0.049, "structure_from_learned_potential": {"lattice_angstrom": [[11.943, 0.0, 0.0], [0.0, 11.943, 0.0], [0.0, 0.0, 11.943]], "sites_fractional": [["Si", 0.682, 0.9333, 0.926], ["O", 0.3465, 0.4778, 0.6289], ["N", 0.5107, 0.0339, 0.6145], ["O", 0.3356, 0.1495, 0.7746], ["N", 0.7932, 0.466, 0.9047], ["O", 0.5532, 0.44, 0.8834], ["O", 0.0066, 0.131, 0.5594], ["Si", 0.9106, 0.0067, 0.869], ["N", 0.9315, 0.8661, 0.8197], ["O", 0.0218, 0.4238, 0.9202], ["O", 0.7258, 0.662, 0.7327], ["N", 0.5579, 0.58, 0.2035], ["N", 0.4942, 0.2894, 0.6941], ["N", 0.753, 0.8735, 0.5983], ["Ga", 0.601, 0.9115, 0.6021], ["O", 0.2865, 0.6776, 0.5822], ["Si", 0.2516, 0.216, 0.4234], ["Ga", 0.3919, 0.4826, 0.8915], ["Si", 0.9873, 0.1819, 0.6805], ["Si", 0.9212, 0.516, 0.8827], ["O", 0.1164, 0.2195, 0.7276], ["Si", 0.5643, 0.7603, 0.4169], ["Si", 0.5795, 0.3132, 0.9388], ["Ga", 0.1545, 0.3523, 0.8393], ["Si", 0.0116, 0.3239, 0.0228], ["Si", 0.0335, 0.5709, 0.6784], ["Ga", 0.4945, 0.9344, 0.0895], ["O", 0.952, 0.6271, 0.9542], ["O", 0.8065, 0.3387, 0.4807], ["Ga", 0.785, 0.8491, 0.4517], ["Ga", 0.0542, 0.8538, 0.7066], ["Ga", 0.238, 0.896, 0.8507], ["O", 0.1447, 0.4394, 0.4584], ["O", 0.9466, 0.4509, 0.3643], ["Si", 0.6816, 0.6002, 0.2714], ["Si", 0.4765, 0.698, 0.1994], ["Ga", 0.7745, 0.1307, 0.3068], ["N", 0.4759, 0.9987, 0.2393], ["O", 0.7235, 0.4102, 0.6677], ["O", 0.3271, 0.8896, 0.4905], ["Si", 0.825, 0.3897, 0.3577], ["N", 0.3442, 0.6267, 0.8535], ["Ga", 0.6008, 0.6706, 0.6428], ["N", 0.7322, 0.4716, 0.2918], ["Si", 0.3372, 0.5249, 0.1397], ["O", 0.7372, 0.8375, 0.0095], ["Ga", 0.3374, 0.7135, 0.9788], ["N", 0.5504, 0.7951, 0.1264], ["O", 0.8805, 0.2822, 0.019], ["N", 0.3451, 0.1008, 0.403], ["Si", 0.7716, 0.3446, 0.9714], ["Ga", 0.2805, 0.592, 0.7113], ["O", 0.0057, 0.5858, 0.5435], ["Ga", 0.2181, 0.405, 0.5864], ["Ga", 0.3676, 0.035, 0.5546], ["N", 0.6427, 0.8756, 0.3802], ["O", 0.0795, 0.9838, 0.4073], ["O", 0.3624, 0.4898, 0.2672], ["O", 0.9115, 0.2922, 0.6736], ["Si", 0.1147, 0.0954, 0.9684], ["O", 0.6584, 0.8739, 0.8059], ["O", 0.139, 0.7876, 0.4692], ["Ga", 0.2105, 0.895, 0.0933], ["Si", 0.0261, 0.1078, 0.4278], ["O", 0.4751, 0.2341, 0.918], ["O", 0.1236, 0.1907, 0.3834], ["O", 0.907, 0.1066, 0.3689], ["O", 0.9378, 0.0897, 0.7646], ["Ga", 0.7868, 0.8132, 0.7379], ["Ga", 0.0129, 0.7499, 0.8979], ["O", 0.341, 0.8743, 0.9868], ["O", 0.053, 0.6941, 0.7403], ["O", 0.6961, 0.263, 0.8889], ["O", 0.3039, 0.3078, 0.3401], ["O", 0.7224, 0.1905, 0.6167], ["Si", 0.4181, 0.3844, 0.3366], ["O", 0.6432, 0.6375, 0.988], ["O", 0.7203, 0.0181, 0.2155], ["Ga", 0.3293, 0.9517, 0.3305], ["O", 0.6581, 0.6599, 0.395], ["Si", 0.674, 0.7377, 0.0767], ["N", 0.213, 0.85, 0.7012], ["O", 0.9835, 0.8932, 0.5839], ["Si", 0.7877, 0.3091, 0.6128], ["O", 0.4775, 0.4195, 0.4521], ["O", 0.5733, 0.9948, 0.9775], ["O", 0.7882, 0.2787, 0.2725], ["Si", 0.4023, 0.2629, 0.8005], ["N", 0.0927, 0.6028, 0.3108], ["Si", 0.0461, 0.5224, 0.4268], ["O", 0.4574, 0.7425, 0.3307], ["N", 0.3102, 0.3633, 0.8376], ["Ga", 0.6472, 0.3524, 0.2242], ["N", 0.6507, 0.3645, 0.0618], ["O", 0.9213, 0.8236, 0.3887], ["Ga", 0.6903, 0.5051, 0.7821], ["O", 0.6199, 0.1053, 0.3726], ["O", 0.1823, 0.0418, 0.0743], ["N", 0.2322, 0.8583, 0.245], ["O", 0.2625, 0.2632, 0.5497], ["N", 0.1438, 0.4841, 0.7103], ["O", 0.9253, 0.5283, 0.7474], ["O", 0.1468, 0.8053, 0.9616], ["O", 0.4243, 0.4693, 0.0473], ["Ga", 0.1738, 0.7331, 0.3127], ["Ga", 0.5821, 0.516, 0.057], ["N", 0.1676, 0.0353, 0.8465], ["Si", 0.6154, 0.9855, 0.297], ["Ga", 0.5767, 0.1695, 0.6445], ["O", 0.2277, 0.0561, 0.6158], ["Ga", 0.099, 0.4974, 0.1954], ["O", 0.5548, 0.5364, 0.688], ["N", 0.1069, 0.2383, 0.9648], ["N", 0.3541, 0.6672, 0.1285], ["Si", 0.0256, 0.8721, 0.4601], ["O", 0.9886, 0.0372, 0.975], ["O", 0.213, 0.4951, 0.0974], ["Si", 0.2129, 0.1126, 0.7356], ["N", 0.5066, 0.2978, 0.2626], ["Si", 0.2502, 0.8044, 0.5697], ["Ga", 0.4734, 0.1535, 0.31], ["O", 0.0181, 0.384, 0.1437], ["N", 0.5313, 0.7716, 0.555], ["Ga", 0.4855, 0.4196, 0.6062], ["O", 0.7476, 0.6886, 0.1852], ["O", 0.7825, 0.0228, 0.9053]]}, "structure_after_r2scan": {"lattice_angstrom": [[11.971, -0.085, -0.23], [-0.085, 12.319, -0.275], [-0.23, -0.275, 11.297]], "sites_fractional": [["Si", 0.6765, 0.9274, 0.9337], ["O", 0.3627, 0.489, 0.6542], ["N", 0.5163, 0.0381, 0.6339], ["O", 0.3276, 0.149, 0.7803], ["N", 0.8091, 0.4633, 0.9052], ["O", 0.5517, 0.4404, 0.8669], ["O", 0.9916, 0.1279, 0.5587], ["Si", 0.9067, 0.0025, 0.8838], ["N", 0.9305, 0.8669, 0.8336], ["O", 0.0276, 0.3983, 0.9153], ["O", 0.7431, 0.6683, 0.7323], ["N", 0.5503, 0.5757, 0.204], ["N", 0.4862, 0.2872, 0.6802], ["N", 0.7615, 0.8929, 0.6053], ["Ga", 0.6079, 0.9181, 0.6357], ["O", 0.3037, 0.6914, 0.5538], ["Si", 0.2499, 0.2182, 0.4333], ["Ga", 0.3905, 0.4907, 0.85], ["Si", 0.9784, 0.1722, 0.6918], ["Si", 0.9408, 0.5008, 0.8785], ["O", 0.109, 0.204, 0.7427], ["Si", 0.5691, 0.7708, 0.4244], ["Si", 0.5781, 0.3203, 0.9214], ["Ga", 0.1744, 0.324, 0.8912], ["Si", 0.0037, 0.3112, 0.0274], ["Si", 0.0366, 0.5841, 0.6705], ["Ga", 0.4796, 0.9226, 0.0882], ["O", 0.9835, 0.6095, 0.9576], ["O", 0.8333, 0.344, 0.4858], ["Ga", 0.7879, 0.8629, 0.4515], ["Ga", 0.0528, 0.8539, 0.7136], ["Ga", 0.2398, 0.893, 0.8587], ["O", 0.1484, 0.4466, 0.4588], ["O", 0.9469, 0.4571, 0.3512], ["Si", 0.6748, 0.5987, 0.2803], ["Si", 0.4652, 0.6856, 0.2027], ["Ga", 0.7682, 0.1383, 0.3024], ["N", 0.4701, 0.9935, 0.2432], ["O", 0.7239, 0.4058, 0.6683], ["O", 0.3333, 0.8977, 0.495], ["Si", 0.8275, 0.3954, 0.3577], ["N", 0.3722, 0.6412, 0.8438], ["Ga", 0.6078, 0.6767, 0.645], ["N", 0.725, 0.4739, 0.302], ["Si", 0.3288, 0.5156, 0.1202], ["O", 0.7239, 0.8292, 0.0154], ["Ga", 0.3807, 0.716, 0.9862], ["N", 0.5222, 0.7713, 0.0986], ["O", 0.8736, 0.2724, 0.0108], ["N", 0.3455, 0.107, 0.4136], ["Si", 0.7716, 0.3462, 0.964], ["Ga", 0.2891, 0.6268, 0.6976], ["O", 0.0025, 0.5963, 0.5297], ["Ga", 0.223, 0.421, 0.6022], ["Ga", 0.3713, 0.0395, 0.5693], ["N", 0.644, 0.8776, 0.3732], ["O", 0.0732, 0.9869, 0.3966], ["O", 0.3529, 0.4696, 0.2488], ["O", 0.9059, 0.2807, 0.6956], ["Si", 0.1175, 0.0852, 0.9881], ["O", 0.6548, 0.8703, 0.8008], ["O", 0.1385, 0.7967, 0.4641], ["Ga", 0.2036, 0.8872, 0.0989], ["Si", 0.0224, 0.1078, 0.4213], ["O", 0.4724, 0.2417, 0.9135], ["O", 0.1226, 0.1879, 0.3874], ["O", 0.909, 0.1138, 0.3443], ["O", 0.9289, 0.0818, 0.7756], ["Ga", 0.7971, 0.8146, 0.7369], ["Ga", 0.0059, 0.7436, 0.9043], ["O", 0.3415, 0.8717, 0.9933], ["O", 0.0217, 0.705, 0.7371], ["O", 0.6924, 0.269, 0.8694], ["O", 0.2999, 0.2998, 0.341], ["O", 0.7199, 0.1977, 0.5965], ["Si", 0.41, 0.3765, 0.3282], ["O", 0.6439, 0.6252, 0.9756], ["O", 0.7082, 0.0227, 0.2106], ["Ga", 0.3287, 0.9569, 0.3353], ["O", 0.6565, 0.6669, 0.4077], ["Si", 0.6613, 0.7275, 0.0713], ["N", 0.2123, 0.8325, 0.7058], ["O", 0.9925, 0.9069, 0.5858], ["Si", 0.7931, 0.3088, 0.6146], ["O", 0.4705, 0.4285, 0.4471], ["O", 0.5659, 0.9824, 0.9817], ["O", 0.7782, 0.2835, 0.2709], ["Si", 0.3953, 0.2622, 0.7893], ["N", 0.1009, 0.6013, 0.2998], ["Si", 0.0519, 0.5252, 0.4174], ["O", 0.46, 0.7454, 0.3341], ["N", 0.3023, 0.3615, 0.8237], ["Ga", 0.6386, 0.3536, 0.2242], ["N", 0.6509, 0.3697, 0.0542], ["O", 0.9177, 0.8283, 0.3819], ["Ga", 0.7052, 0.5148, 0.7808], ["O", 0.618, 0.109, 0.3803], ["O", 0.1913, 0.0338, 0.094], ["N", 0.2378, 0.8521, 0.2501], ["O", 0.2547, 0.276, 0.5649], ["N", 0.161, 0.5334, 0.7007], ["O", 0.942, 0.5149, 0.737], ["O", 0.138, 0.8118, 0.9645], ["O", 0.4191, 0.4745, 0.0241], ["Ga", 0.1863, 0.7256, 0.3074], ["Ga", 0.5756, 0.5118, 0.0469], ["N", 0.1664, 0.0276, 0.8556], ["Si", 0.6112, 0.9893, 0.3009], ["Ga", 0.5805, 0.1743, 0.64], ["O", 0.2225, 0.0472, 0.615], ["Ga", 0.0998, 0.5006, 0.1748], ["O", 0.5746, 0.5422, 0.679], ["N", 0.1082, 0.2252, 0.9936], ["N", 0.3372, 0.6546, 0.1345], ["Si", 0.027, 0.8789, 0.4539], ["O", 0.9893, 0.0373, 0.9959], ["O", 0.2058, 0.4772, 0.0666], ["Si", 0.204, 0.1048, 0.7417], ["N", 0.502, 0.2902, 0.2592], ["Si", 0.2541, 0.8107, 0.5628], ["Ga", 0.4705, 0.1532, 0.3151], ["O", 0.0101, 0.386, 0.1465], ["N", 0.5405, 0.7842, 0.5694], ["Ga", 0.4925, 0.423, 0.6063], ["O", 0.732, 0.6879, 0.1906], ["O", 0.7793, 0.0134, 0.9233]]}, "run_times": ["r²SCAN and HSE06 on the channel's crystal in our DFT code (8 atoms): 59 s on 16 vCPUs (AMD EPYC).", "melt, quench and vibrations of the glass with PET-MAD, 6 runs (126 atoms): 2,041 to 3,072 s each on 4 vCPUs (AMD EPYC).", "r²SCAN relaxation of the glass in our DFT code, 6 runs (126 atoms): 145 to 223 s each on 16 vCPUs (AMD EPYC).", "levels of the glass in our DFT code, once with HSE06 and twice with dielectric-dependent PBE0, 6 runs (126 atoms): 369 to 1,123 s each on 16 vCPUs (AMD EPYC, Intel Xeon).", "melt and quench of the insulator on the channel with PET-MAD, 10 runs (315 atoms): 824 to 2,307 s each on 16 vCPUs (AMD EPYC, Intel Xeon).", "r²SCAN relaxation of the stack in our DFT code, 10 runs (315 atoms): 440 to 1,023 s each on 16 vCPUs (AMD EPYC, Intel Xeon)."]}